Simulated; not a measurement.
{"formula": "MgMoN2", "space_group": "P6_3/mmc", "property": "Seebeck coefficient against doping and temperature", "of": {"carriers": "electrons"}, "method": {"name": "Boltzmann equation at a constant relaxation time, on HSE06's bands with spin–orbit coupling, as our own script fitted them to its levels and r²SCAN's", "program": "The DFT code and BoltzTraP2 26.3.1", "known_error": "In our tests on 16 doped crystals with gaps under 1 eV in r²SCAN, it missed 66 measured coefficients by 20 μV/K in the median, and nine in ten by under 70. Our checks add no k-points between the lines that a note describes, so a value can occasionally be off by several times what they show, above all where many bands cross near an edge, as in a supercell."}, "notes": ["Each mass is that of one parabolic band with as many electrons and the same conductivity or Seebeck coefficient.", "While one sign of carrier conducts, the coefficient depends on how the relaxation time changes with energy, and not on its length. The second set of values has scattering in proportion to the density of states, which in doped crystals missed measurements by more, nearly always falling short, and sometimes had the wrong sign.", "The highest power factor is sought among the dopings of 10¹⁷ to 10²¹ per cm³ that give the coefficient the carriers' own sign, and leave the Fermi level within 0.5 eV of the gap.", "Doping only moves the Fermi level in the static crystal's bands, which is crude at 10²¹ per cm³. Phonon drag and polarons are left out, and whether the crystal can be so doped or so heated isn't calculated."], "caution": "Some of these results are doubtful; see the notes after them.", "values": {"net_doping_per_cm3": [1e+18, 1e+19, 1e+20, 1e+21], "seebeck_coefficient_microvolt_per_K": {"300 K": [-598, -400, -203, -40], "600 K": [-659, -461, -263, -79], "900 K": [-692, -499, -301, -115]}, "seebeck_coefficient_with_scattering_by_density_of_states_microvolt_per_K": {"300 K": [-592, -394, -196, -33], "600 K": [-649, -451, -252, -62], "900 K": [-640, -480, -282, -83]}, "seebeck_coefficient_by_axis_microvolt_per_K": {"a": {"300 K": [-598, -400, -203, -40], "600 K": [-659, -461, -263, -79], "900 K": [-691, -498, -300, -112]}, "c": {"300 K": [null, null, null, null], "600 K": [null, null, null, null], "900 K": [null, null, null, null]}}, "conductivity_over_relaxation_time_1e18_per_ohm_m_s": {"300 K": [0.052, 0.52, 5.1, 45], "600 K": [0.049, 0.49, 4.8, 44], "900 K": [0.046, 0.46, 4.6, 41]}, "conductivity_over_relaxation_time_by_axis_1e18_per_ohm_m_s": {"a": {"300 K": [0.077, 0.77, 7.7, 68], "600 K": [0.073, 0.73, 7.3, 65], "900 K": [0.069, 0.69, 6.8, 62]}, "c": {"300 K": [null, null, null, null], "600 K": [null, null, null, null], "900 K": [null, null, null, null]}}, "undoped_seebeck_coefficient_microvolt_per_K": {"600 K": 66, "900 K": 41}, "undoped_seebeck_coefficient_with_scattering_by_density_of_states_microvolt_per_K": {"600 K": 891, "900 K": 590}, "undoped_seebeck_coefficient_by_axis_microvolt_per_K": {"a": {"600 K": -31, "900 K": -29}, "c": {"600 K": 1138, "900 K": 776}}, "undoped_conductivity_over_relaxation_time_1e18_per_ohm_m_s": {"600 K": 5.9e-05, "900 K": 0.0053}, "undoped_conductivity_over_relaxation_time_by_axis_1e18_per_ohm_m_s": {"a": {"600 K": 8.1e-05, "900 K": 0.0072}, "c": {"600 K": 1.5e-05, "900 K": 0.0014}}, "undoped_carriers_of_each_sign_per_cm3": {"600 K": 530000000000000.0, "900 K": 4.9e+16}, "fermi_level_above_the_conduction_band_bottom_eV": {"300 K": [-0.13, -0.06, 0.0, 0.17], "600 K": [-0.29, -0.17, -0.04, 0.16], "900 K": [-0.47, -0.29, -0.11, 0.15]}, "conductivity_mass_in_electron_masses": {"300 K": [0.55, 0.55, 0.55, 0.62], "600 K": [0.58, 0.58, 0.58, 0.65], "900 K": [0.61, 0.61, 0.62, 0.68]}, "seebeck_mass_in_electron_masses": {"300 K": [2.3, 2.2, 2.1, 1.4], "600 K": [1.8, 1.8, 1.8, 1.4], "900 K": [1.6, 1.6, 1.6, 1.4]}, "highest_power_factor_over_relaxation_time_1e10_W_per_m_K2_s": {"300 K": 22, "600 K": 41, "900 K": 61}, "doping_at_that_power_factor_per_cm3": {"300 K": 2e+20, "600 K": 3e+20, "900 K": 5e+20}, "seebeck_coefficient_at_that_power_factor_microvolt_per_K": {"300 K": -167, "600 K": -172, "900 K": -170}, "gap_of_these_bands_eV": 1.24}, "structure": {"cell": {"a": 2.909, "c": 10.527}, "sites": [["Mg", "2a", 0, 0, 0], ["Mo", "2c", "1/3", "2/3", 0.25], ["N", "4f", "1/3", "2/3", 0.6275]], "relaxed_in": "r²SCAN", "starting_structure": "a measured one from the Crystallography Open Database"}, "ground_state": {"method": "r²SCAN", "program": "dft", "energy_above_hull_meV_per_atom": 0, "magnetic_order": "none"}, "notes_on_the_results": {"notes": ["The bands are r²SCAN's, corrected by a fit to HSE06's own levels at 50 k-points. Near the edges the fit misses a point that is left out of it by about 3 meV, on average.", "The bands have a gap of 1.24 eV, against a gap of 0.85 eV in r²SCAN with spin–orbit coupling.", "Within 0.3 eV of their bottom, the conduction bands have minima at K (2 valleys) and at H (2 valleys). Valleys with a barrier of under 15 meV between them count as one. Where two bands cross, the interpolation can make the crossing look like a valley.", "The sums count the calculated bands' states within 1.2 eV of the band edges, with BoltzTraP2's limit on the Fermi function's argument (fd._FD_XMAX) set to 60. For the second set, our script finds the mean squared velocity at each energy in bins of 0.005 meV, on up to eight randomly shifted k-meshes.", "BoltzTraP2 interpolated the bands from 252 k-points that symmetry leaves distinct, and misses further points near the edges by about 1 meV. The crystal's lattice planes lie up to 10.5 Å apart, so each k-point near a band edge was put on a line of 16 across the zone, at right angles to those planes. As a check, the sums were repeated with lines of half as many, and with a Fourier series that is smoother from one line to the next, each time with other random shifts. That changes the given tables of Seebeck coefficients and conductivities by 4% or less, with a coefficient's size taken as at least 86 μV/K and at most 500. Any that it changes by over 5%, or doesn't give, is null, as is an axis's coefficient wherever its conductivity is. So is any mass or power factor that rests on one, or itself changes by over 10%, or whose best doping isn't settled. The values along an axis are null wherever it conducts under 2% as well as the best, since the fit's errors of a few meV can exceed the bands' own dispersion along it.", "At 900 K and light doping, the undoped crystal's own electrons and holes shrink the second set's values. Those values then hang on the gap.", "The undoped values hang on the gap, and the coefficient above all on the assumption that electrons and holes have the same relaxation time. At 600 and 900 K they hold only for a perfect crystal, since a real one's defects can outnumber so few carriers. At 300 K so few carriers cross the gap that they aren't given.", "The values without an axis are for grains of all orientations side by side. It can conduct under 5% as well along c as it does at best, so the coefficient there is of little use, and a few carriers of the other sign can set it.", "The remaining notes are on the crystal's structure and ground state.", "At its size, the gap in r²SCAN is typically 20 to 40% too narrow, by our tests, and can be under half the real one."]}, "run_times": {"this_property": ["r²SCAN+SOC single point with band energies, 4 runs (8 atoms, 300 k-points): from 11 s (bands at 40 k-points) to 35 s (bands at 112 k-points) on 16 vCPUs, summing to 82 s.", "r²SCAN+SOC single point with band energies (8 atoms, 300 k-points, bands at 16 k-points): 16 s on 4 vCPUs (AMD EPYC).", "Gaussian-process model of a hybrid's correction to the bands, 3 runs: 1 to 2 s each on 4 vCPUs (Intel Xeon), summing to 4 s.", "HSE06+SOC single point with band energies, 2 runs (8 atoms, 98 k-points, light settings): 3.6 min (bands at 15 k-points) and 4.8 min (bands at 19 k-points) on 16 vCPUs.", "BoltzTraP2, band interpolation and Boltzmann transport, 3 runs (8 atoms, 6 bands): from 12 s (176 irreducible k-points) to 14 s (252 irreducible k-points) on 4 vCPUs (Intel Xeon), summing to 39 s.", "BoltzTraP2, band interpolation and search for valleys (8 atoms, 6 bands, 146 irreducible k-points): 3 s on 4 vCPUs (Intel Xeon).", "Together these used 2.7 vCPU-hours."]}}